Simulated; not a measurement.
{"formula": "Cs2SnP2Se6", "space_group": "P2_1/c", "property": "the band gap in LAK, TASK, mTASK or HLE17, semilocal stand-ins for a hybrid", "method": {"name": "a meta-GGA made for gaps, starting from the crystal as relaxed in r²SCAN+rVV10", "program": "VASP 6.6.1", "settings": {"functional": "TASK"}, "run_in": "TASK", "in_general": "Each meta-GGA is self-consistent on the ground state's structure and magnetic order, without spin–orbit coupling. Against measured gaps, our mean signed errors for s–p semiconductors and for insulators over 4.5 eV were: TASK +0.1 and −0.5 eV, mTASK +0.4 and +0.5, LAK −0.2 and −2.4, HLE17 −0.3 and −1.7, and r²SCAN −0.6 and −2.5. All were low for oxides with empty d shells, and TASK averaged −0.7 in oxides and fluorides. VASP gives the levels, and our own scripts find the band edges. Any check in GPAW calls Libxc through a wrapper of our own for LAK and HLE17, and makes some of its PAW files afresh."}, "structure": {"cell": {"a": 10.08, "b": 12.77, "c": 11.274, "beta": 94.26}, "sites": [["Cs", "4e", 0.1093, 0.1628, 0.1012], ["Cs", "4e", 0.3426, 0.6549, 0.8418], ["Sn", "4e", 0.2871, 0.0254, 0.7242], ["P", "4e", 0.0165, 0.0408, 0.4125], ["P", "4e", 0.4684, 0.5797, 0.4648], ["Se", "4e", -0.0038, 0.582, 0.7743], ["Se", "4e", 0.1532, 0.65, 0.1138], ["Se", "4e", 0.2073, 0.1163, 0.4279], ["Se", "4e", 0.2484, 0.564, 0.4421], ["Se", "4e", 0.4621, 0.1976, 0.91], ["Se", "4e", 0.4559, 0.0946, 0.2106]], "relaxed_in": "r²SCAN+rVV10", "starting_structure": "a measured one from the Crystallography Open Database"}, "values": {"band_gap_in_TASK_in_eV": 2.89, "excess_of_the_least_direct_gap_over_the_band_gap_in_TASK_in_eV": 0.03}, "notes_on_the_results": {"notes": ["Band gap in TASK, by VASP, on the structure that r²SCAN+rVV10 gave: 2.89 eV, indirect, from a point near k = (0.29, 0, 0.13) to Γ. At their nearest, the two edges' k-points lie 0.20 Å⁻¹ apart. The least direct gap is 2.91 eV, at a point near k = (0.07, 0, 0.07). Here k is in the reciprocal axes of the conventional cell.", "Band gap in r²SCAN+rVV10 itself, by our DFT code in the ground state: 2.21 eV, direct, at Γ."]}, "run_times": {"this_calculation": ["VASP, TASK ground state and band-edge search (44 atoms, 8 k-points): 72 min on 16 vCPUs (AMD EPYC)."]}}